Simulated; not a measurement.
{"formula": "Pb2Rh2O7", "space_group": "Fd-3m", "property": "electric field gradients and quadrupole couplings", "method": {"name": "r²SCAN", "program": "dft", "known_error": "In our tests on 74 crystals, 83 quadrupole couplings of various elements lay typically 10% from the measured ones, and within 25% four times in five, though small ones can be far off."}, "notes": ["The gradients are for atoms at rest. Vzz is the tensor's principal value of largest size. A coupling is the size of eQVzz/h, for the isotope's tabulated quadrupole moment Q (Stone, IAEA, INDC(NDS)-0833, 2021). A site's number counts its element's sites in the structure's order.", "Spin–orbit coupling is left out, which can move the gradients at and beside Pb. In our tests it moved some heavy elements' by next to nothing, and Bi's in Bi₂Se₃ by over half.", "We haven't compared a gradient at Pb with measurement, so the known error doesn't cover it."], "caution": "Some of these results are doubtful; see the notes after them.", "values": {"sites": {"Pb": {"Vzz_1e21_V_per_m2": -17.4, "asymmetry": 0.0}, "Rh": {"Vzz_1e21_V_per_m2": -1.99, "asymmetry": 0.0}, "O1": {"Vzz_1e21_V_per_m2": 0.0}, "O2": {"Vzz_1e21_V_per_m2": -4.88, "asymmetry": 0.82, "Vzz_axis": "along ⟨110⟩", "isotope": "17O", "quadrupole_coupling_size_MHz": 3.02, "highest_NQR_line_MHz": 0.823}}}, "structure": {"origin_choice": 2, "cell": {"a": 10.164}, "sites": [["Pb", "16c", 0, 0, 0], ["Rh", "16d", 0.5, 0.5, 0.5], ["O", "8a", 0.125, 0.125, 0.125], ["O", "48f", 0.4169, 0.125, 0.125]], "relaxed_in": "r²SCAN", "starting_structure": "a calculated one from the Alexandria database"}, "ground_state": {"method": "r²SCAN", "program": "dft", "energy_above_hull_meV_per_atom": 0, "magnetic_order": "none"}, "notes_on_the_results": {"notes": ["By Löwdin's projections, O2's p orbital along the axis of Vzz holds 1.69 electrons, and the two across it 1.58 each on average. These counts move charge from anions to cations, so they compare only between sites with like neighbours, and to about 0.03 electron. In our tests an imbalance of under 0.2 electron followed the gradient poorly.", "Where the asymmetry is near 1, Vzz's sign and axis say little.", "The remaining notes are on the crystal's structure and ground state.", "In our tests on compounds of Rh, Ir, Pd, Pt or Au with oxygen or a halogen, so narrow a gap in r²SCAN was typically 45 to 65% narrower than HSE06's, which may itself be too wide."]}, "run_times": {"this_property": ["r²SCAN single point with electric field gradients (22 atoms, 6×6×6 k-mesh): 25 s on 4 vCPUs (Intel Xeon).", "r²SCAN single point (22 atoms, 6×6×6 k-mesh): 30 s on 4 vCPUs (Intel Xeon).", "Together these used 3.7 vCPU-minutes."]}}